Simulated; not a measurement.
{"formula": "MnPd12Ga3", "space_group": "P4/mmm", "property": "magnetic ground state among collinear orders", "method": {"name": "r²SCAN", "program": "dft", "known_error": "On metals of V to Ni other than oxides and halides in our tests, it told rightly whether a magnet has a net moment or is an antiferromagnet in 82 of 96, made strong magnets' net moments 14% too large on average, and gave moments to 13 of 22 that have no magnetic order. Its competing phases and elements may have used any of our builds. Put on one zero, their energies agreed within 0.13 meV per atom in nine of ten, but about one magnetic run in fifty ended in another state."}, "notes": ["The moments are spins alone, and a site's is that within a sphere whose radius is about 0.4 of its atom's shortest bond.", "A label such as Pd1 counts that element's sites, in the structure's order.", "Plain r²SCAN's moments in the antiferromagnetic metals that we tested were about right where the measured ones are large, but 1 to 2 μB too high where those are about 2 μB or less. Plain r²SCAN also gives moments, small or large, to many metals that have no magnetic order."], "caution": "Some of these results are doubtful; see the notes after them.", "structure": {"cell": {"a": 3.91, "c": 15.368}, "sites": [["Mn", "1a", 0, 0, 0], ["Pd", "1c", 0.5, 0.5, 0], ["Pd", "1d", 0.5, 0.5, 0.5], ["Pd", "2h", 0.5, 0.5, 0.2497], ["Pd", "4i", 0, 0.5, 0.1262], ["Pd", "4i", 0, 0.5, 0.3748], ["Ga", "1b", 0, 0, 0.5], ["Ga", "2g", 0, 0, 0.2525]], "relaxed_in": "r²SCAN", "starting_structure": "a calculated one from the Alexandria database"}, "values": {"magnetic_order": "antiferromagnetic", "kind_of_order_is_decided_in_this_method": false, "net_moment_μB_per_formula_unit": 0.0, "site_moments_μB": {"Mn": [4.1, -4.1], "Pd1": [0.17, -0.17], "Pd4": [0.08, -0.08]}, "list_of_orders": [{"order": "the ground state's order (spins opposed in none of the Mn–Mn pairs at 3.91 Å and all at 15.37 Å)", "energy_meV_per_magnetic_atom": -0.3}, {"order": "parallel spins", "energy_meV_per_magnetic_atom": 0}, {"order": "spins opposed in 1/4 of the Mn–Mn pairs at 3.91 Å and none at 15.37 Å", "energy_meV_per_magnetic_atom": 38}, {"order": "spins opposed in half of the Mn–Mn pairs at 3.91 Å and all at 15.37 Å", "energy_meV_per_magnetic_atom": 68}, {"order": "spins opposed in all of the Mn–Mn pairs at 3.91 Å and none at 15.37 Å", "energy_meV_per_magnetic_atom": 96}]}, "ground_state": {"method": "r²SCAN", "program": "dft", "energy_above_hull_meV_per_atom": 45}, "notes_on_the_results": {"notes": ["By their coarse meshes of k-points, the list's energies can be several meV off.", "The magnetic order is undecided, since the lowest states are too close to rank with confidence. One of them has a net moment of 4.3 μB per formula unit, and the values are for another. Spins are parallel out to 14.10 Å, and opposed in all of the Mn–Mn pairs at 15.37 Å and in none at 15.64 Å. The spins form alternating (001) layers, 15.4 Å apart.", "This is the lowest state found from seven collinear starts. The list's distances and energies, per Mn, are from rougher runs with fewer k-points, on the structure relaxed from parallel spins. With the full k-points, and relaxed only where that promised a gain, this state lies 2.0 meV per Mn below parallel spins. Relaxing this order promised next to no gain, so its structure is the one to which the parallel start relaxed. The list leaves out further states, from +72 up."]}}